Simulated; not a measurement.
{"material": "amorphous Zr₆₀Mg₄₀ oxide", "nominal_atomic_percent": {"Mg": 15.38, "O": 61.54, "Zr": 23.08}, "how_its_cells_were_made": "The learned potential PET-MAD-S 1.6 cooled 6 melts of about 100 atoms (starting temperature 3400 to 4000 K) at 75 to 710 K/ps, with its pressure corrected to DFT's, to 45% of their starting temperature, and then to 300 K in a few ps. VASP, in r²SCAN+rVV10 without spin, then relaxed each glass's atoms and volume at 0 K. Springs kept the hot anions from pairing. So fast a quench leaves more disorder than a real glass has, and the composition may really crystallise or unmix.", "cell": "Number 4 of 6. One cell's values scatter about the glass's.", "atoms_in_the_cell": {"Mg": 15, "O": 61, "Zr": 23}, "structure": {"method": "A learned potential's quench, last relaxed in r²SCAN+rVV10 by our DFT code.", "cubic_cell_side_angstrom": 10.561, "positions_angstrom": {"Mg": [[0.32, 10.15, 4.94], [9.74, 7.23, 4.08], [6.9, 6.69, 3.75], [1.47, 10.37, 0.15], [6.92, 4.09, 0.44], [5.26, 7.9, 6.6], [1.18, 1.82, 2.31], [9.95, 7.38, 0.68], [3.73, 1.25, 2.34], [9.83, 2.03, 5.08], [5.21, 0.68, 6.69], [4.6, 5.42, 9.74], [1.64, 3.87, 0.37], [6.85, 6.95, 0.92], [1.77, 9.02, 2.75]], "O": [[3.39, 7.91, 6.91], [9.1, 0.3, 4.55], [6.82, 10.48, 3.31], [8.51, 7.68, 1.93], [1.08, 6.55, 3.64], [5.63, 9.45, 5.6], [4.08, 7.05, 0.16], [9.04, 9.4, 7.14], [0.95, 0.06, 8.82], [5.92, 6.41, 5.51], [2.99, 9.16, 9.73], [4.97, 0.38, 10.3], [2.75, 2.78, 3.44], [0.44, 5.82, 10.52], [0.18, 3.86, 4.74], [1.27, 7.56, 8.46], [8.38, 3.01, 4.2], [0.39, 3.66, 2.14], [3.48, 3.12, 6.18], [10.52, 0.66, 1.32], [4.91, 3.73, 0.12], [7.96, 3.28, 9.49], [7.31, 4.21, 6.72], [5.39, 2.25, 8.15], [0.01, 2.89, 10.01], [6.81, 0.05, 7.76], [2.55, 1.75, 0.75], [6.45, 8.5, 10.27], [8.0, 8.35, 4.43], [9.28, 2.59, 6.88], [1.64, 0.45, 3.69], [6.84, 1.41, 5.73], [1.15, 8.39, 0.92], [8.92, 0.96, 8.91], [6.57, 5.74, 9.81], [3.09, 8.44, 4.19], [6.33, 5.32, 2.1], [6.92, 7.84, 7.67], [3.81, 5.4, 3.86], [4.73, 5.26, 7.7], [8.62, 5.61, 4.13], [2.46, 5.4, 5.91], [0.44, 4.18, 7.73], [5.71, 8.1, 2.36], [5.62, 3.62, 4.25], [9.25, 8.08, 9.51], [8.14, 10.31, 0.64], [2.75, 4.8, 1.68], [10.45, 8.95, 3.42], [0.97, 8.88, 6.3], [2.39, 2.46, 8.6], [0.85, 1.27, 6.13], [4.44, 0.81, 4.24], [3.63, 9.86, 2.01], [5.34, 2.28, 2.14], [8.95, 5.81, 7.96], [8.73, 5.07, 0.83], [10.34, 6.56, 5.94], [3.35, 0.28, 6.8], [7.98, 2.64, 1.73], [2.66, 5.09, 9.49]], "Zr": [[7.41, 2.18, 7.76], [9.61, 4.66, 9.58], [2.74, 1.51, 5.16], [1.82, 4.69, 3.54], [9.07, 4.19, 2.7], [9.02, 1.54, 0.33], [2.36, 9.44, 7.8], [8.61, 9.56, 2.67], [10.01, 7.74, 7.62], [7.81, 9.48, 9.17], [6.67, 1.96, 3.68], [0.33, 1.84, 8.1], [2.46, 4.3, 7.66], [4.87, 9.35, 3.68], [4.69, 9.04, 0.43], [2.01, 7.3, 5.44], [4.72, 4.77, 5.56], [7.65, 9.92, 5.74], [4.65, 4.21, 2.34], [2.12, 7.07, 10.23], [6.79, 5.86, 7.85], [4.16, 2.06, 9.79], [9.34, 4.66, 6.02]]}}, "density": {"method": "The volume that VASP's r²SCAN+rVV10 gave after the learned potential's quench.", "known_error": "It was 4% from the measured density (root mean square) in 45 oxide glasses and dense films.", "g_per_cm3": 4.85}, "thermal_conductivity": {"method": "Calculated by the harmonic theory of Allen and Feldman, in r²SCAN+rVV10 without spin, by our plane-wave PAW DFT code. That relaxed the cell's atoms again at its volume, to 0.003 eV/Å, and found its force constants by perturbation theory, at 500 eV and Γ. They were interpolated to 4×4×4 wavevectors, with the long-ranged forces of the Born charges. A mode's diffusivity sums its couplings to the others by the heat flux, and we gave that sum's delta function a Gaussian's standard deviation of 1.2 meV, which is four spacings of the lower half of the modes. The modes have Bose–Einstein statistics, and the structure is frozen at every temperature. Anharmonicity, the long free paths of sound waves, any electrons' heat and a film's interfaces are left out.", "known_error": "It usually reads low, and it failed its check on films. For about 55 bulk oxide glasses at room temperature, it gave a median 0.8 of the measured value, and 0.65 to 1.1 for eight in ten. About a quarter of those were measured as diffusivities, which we multiplied by our own heat capacities. For 19 oxide and nitride films the median was 0.8 too, but that range was 0.5 to 1.6, and it predicted the changes between one laboratory's films no better than assuming none. In–Zn and In–Ga–Zn oxides read 0.45 to 0.75, and no oxide of Hf or Zr could be checked. Other temperatures are nearly unchecked, and the cold values can be much lower still, as Si₃N₄'s was at 100 K.", "at_300_k_w_per_m_k": 1.13, "along_x_y_and_z_at_300_k_w_per_m_k": [1.17, 1.09, 1.12], "by_temperature_w_per_m_k": {"100 K": 0.514, "150 K": 0.754, "200 K": 0.926, "250 K": 1.04, "300 K": 1.13, "400 K": 1.23, "500 K": 1.28, "600 K": 1.31}}, "dielectric_response": {"method": "Perturbation theory in r²SCAN+rVV10 by our DFT code, on a shifted 2×2×2 mesh, with the ions' part from the harmonic modes at Γ. One soft mode can dominate that part in a cell.", "known_error": "These weren't themselves checked against measurements. In 356 oxide cells both constants were a median 2% above those of a method in VASP, whose static constant erred by about 25% against measured oxides. That one was 1.6 to 1.8 times too high for five of nine films with much La or Zr, and only 0.4 to 0.6 of the four highest measured constants, those of Nb₂O₅, SrTa₂O₆, LaLuO₃ and a bismuth borate.", "electronic_dielectric_constant": 4.19, "static_dielectric_constant": 21.7, "mean_born_charges_e": {"Mg": 2.15, "O": -2.4, "Zr": 4.95}}, "notes_on_the_results": {"remarks": ["1 of the 6 melts showed Bragg peaks at first, and ended amorphous only when cooled again, faster."]}, "run_times": ["r²SCAN+rVV10 relaxation, perturbation theory with a field and Allen–Feldman sums in our DFT code (99 atoms): 501 s on 16 vCPUs (AMD EPYC)."]}